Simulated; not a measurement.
{"formula": "InCl", "space_group": "P2_13", "property": "the gap and the moments in HISS, a hybrid with two range separations", "method": {"name": "a middle-range hybrid, starting from the crystal as relaxed in r²SCAN+rVV10", "program": "dft", "run_in": "HISS", "in_general": "HISS has exact exchange only at middle range (Lucero et al., 2012). Spin–orbit coupling and zero-point motion are left out. Allowing for those, in our tests it usually beat HSE06 in main-group semiconductors above 1.5 eV (tetrahedral ones mostly within 0.3), copper and silver halides, and wide-gap ionic crystals, though there it stays too narrow. Narrower gaps were too wide, and transition-metal oxides' by up to 3 eV. The DFT code gives the levels and the moments, and our own scripts find the band edges among them.", "caveats": ["The authors of HISS fitted its three parameters partly to the band gaps of a small set of solids, and this crystal may have been among them."]}, "notes": ["The DFT code calculated the crystal as relaxed in r²SCAN+rVV10, with no atom moved, in HISS, which has exact exchange only at middle range, on PBE: at most 36%, where two electrons are 0.8 Å apart, and none where they meet or are far apart."], "structure": {"cell": {"a": 12.148}, "sites": [["In", "4a", 0.0337, 0.0337, 0.0337], ["In", "4a", 0.4642, 0.4642, 0.4642], ["In", "12b", 0.0318, 0.7488, 0.7832], ["In", "12b", 0.0287, 0.7517, 0.285], ["Cl", "4a", 0.2068, 0.2068, 0.2068], ["Cl", "4a", 0.8025, 0.8025, 0.8025], ["Cl", "12b", -0.0055, 0.3041, 0.9433], ["Cl", "12b", 0.0156, 0.3054, 0.4393]], "relaxed_in": "r²SCAN+rVV10", "starting_structure": "a measured one from the Crystallography Open Database"}, "values": {"band_gap_by_HISS_in_eV": 2.77, "excess_of_the_least_direct_gap_over_the_band_gap_by_HISS_in_eV": 0.01}, "notes_on_the_results": {"notes": ["Band gap (HISS): 2.77 eV, indirect, from a point near k = (0.25, 0.19, 0) to a point near k = (0.28, 0, 0.06). At their nearest, the two edges' k-points lie 0.11 Å⁻¹ apart. The least direct gap is 2.79 eV, at a point near k = (0.25, 0, 0.19). r²SCAN+rVV10's own gap is 2.24 eV, and its least direct gap is 2.25 eV. Here k is in the reciprocal axes of the conventional cell."]}, "run_times": {"this_calculation": ["HISS single point with band energies (64 atoms, 4 k-points, bands at 3 k-points): 25 min on 32 vCPUs (Intel Xeon)."]}}